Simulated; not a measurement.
{"material": "amorphous HfZnO₃ on 4H-SiC", "family": "amorphous insulators on GaN and silicon carbide", "design": {"channel": "4H-SiC", "host": "Hf", "guest": "Zn", "share": 0.5, "nitrogen": 0}, "what": "one periodic stack of amorphous HfZnO₃ and 4H-SiC(0001), with two interfaces", "formula": "Hf21Zn21C120H24O75Si120", "method": "Quenched from the melt with the learned potential PET-MAD, and partly relaxed in r²SCAN with the channel's inner planes held. The barriers use this stack's line-up, HSE06 edges for the channel, and dielectric-dependent PBE0 edges for the vibrating glass. The channel is two mirrored halves, whose backs are capped with hydrogen and face each other across a gap.", "check_against_measurements": {"summary": "Barriers for holes were compared with 18 photoemission values from three groups, mostly of simple oxides on GaN. A change of insulator within one group's values was 0.63 eV off, against 1.03 eV for predicting no change, but among the metal oxides alone it was hardly better than predicting no change. Barriers for electrons failed the same check (1.6 eV off, no better than no change), and oxynitrides, the interface's own dipole and the other properties are unchecked.", "properties": {"barrier for holes": {"bar": "missed, with an error in a change of 0.63 eV, where 0.5 was allowed and predicting no change gives 1.03", "least_change_taken_as_resolved": "0.65 eV"}}, "failed": {"barrier for electrons": "an error in a change of 1.63 eV, against a bar of 0.50 and 1.60 for predicting no change"}}, "known_limit": "Against 12 measured cases on GaN and SiC, ten of this method's conduction edges were within about 0.8 eV, as often high as low. MgO's was about 3 eV too low, and that of an oxide of Al and Ti 1.5 eV too high. So a change in the barrier for electrons between insulators was no better than predicting none.", "caveats": ["By our own rule, a cell is partly crystallised if its cations' strongest Bragg peak is over half a perfect crystal's. Glassy ones have 0.15 to 0.4 of it, and some lie between.", "The hybrid's gaps of these glasses can miss those of real films by about 2 eV either way. Silica's is 9.9 eV against a measured 8.9 (Afanas'ev and Stesmans, 2000), and MgO's barriers on GaN are 2.3 eV for holes and 0.1 for electrons, against a measured 1.2 and 2.8 (Supardan and colleagues, 2019)."], "against_photoemission": "This very pair wasn't compared. In the check's Al₂Hf₂O₇ on 4H-SiC, the insulator's conduction edge over the channel's valence edge is 0.24 eV below one group's measured value, and the barrier for holes is 1.01 eV above one group's measured value. In the check's HfO₂ on 4H-SiC, the insulator's conduction edge over the channel's valence edge is 0.23 eV above one group's measured value, and the barrier for holes is 0.57 eV above one group's measured value. This design may miss by another amount.", "quench_ps": 13.8, "partly_crystallised": false, "strongest_bragg_peak_of_the_cations": 0.327, "barriers_ev": {"electrons": -0.117, "holes": 1.989}, "r2scan_gap_at_one_k_point_ev": 2.43, "largest_force_left_ev_angstrom": 0.123, "structure_from_learned_potential": {"lattice_angstrom": [[9.228, 5.328, 0.0], [-9.228, 5.328, 0.0], [0.0, 0.0, 46.393]], "sites_fractional": [["Si", 0.0013, 0.5021, 0.5896], ["Si", 0.1709, 0.8384, 0.5904], ["Si", 0.0021, 0.0052, 0.5901], ["Si", 0.1699, 0.3395, 0.5903], ["Si", 0.3358, 0.6688, 0.591], ["Si", 0.3337, 0.1703, 0.5903], ["Si", 0.5011, 0.504, 0.5913], ["Si", 0.6699, 0.838, 0.5919], ["Si", 0.502, 0.0041, 0.5912], ["Si", 0.6697, 0.3368, 0.5903], ["Si", 0.8366, 0.6683, 0.5907], ["Si", 0.8361, 0.1698, 0.5919], ["C", 0.1698, 0.6701, 0.5773], ["C", 0.3362, 0.0049, 0.5771], ["C", 0.1685, 0.171, 0.5769], ["C", 0.3362, 0.5042, 0.5769], ["C", 0.5021, 0.8363, 0.5782], ["C", 0.5011, 0.3367, 0.5777], ["C", 0.6691, 0.67, 0.5782], ["C", 0.8347, 0.0024, 0.5772], ["C", 0.6685, 0.1691, 0.5775], ["C", 0.8352, 0.5027, 0.5764], ["C", 0.0025, 0.8369, 0.5776], ["C", 0.0019, 0.3357, 0.5772], ["Si", 0.1674, 0.6672, 0.5365], ["Si", 0.334, 0.001, 0.5364], ["Si", 0.1668, 0.1673, 0.5363], ["Si", 0.3338, 0.5008, 0.5364], ["Si", 0.5005, 0.8339, 0.5369], ["Si", 0.5, 0.3339, 0.5366], ["Si", 0.667, 0.6674, 0.5369], ["Si", 0.8332, 0.0002, 0.5367], ["Si", 0.667, 0.1669, 0.5368], ["Si", 0.8335, 0.5004, 0.5362], ["Si", 0.0002, 0.8338, 0.5366], ["Si", 1.0, 0.3333, 0.5366], ["C", 0.1667, 0.5, 0.523], ["C", 0.3333, 0.8333, 0.523], ["C", 0.1667, 1.0, 0.523], ["C", 0.3333, 0.3333, 0.523], ["C", 0.5, 0.6667, 0.523], ["C", 0.5, 0.1667, 0.523], ["C", 0.6667, 0.5, 0.523], ["C", 0.8333, 0.8333, 0.523], ["C", 0.6667, 1.0, 0.523], ["C", 0.8333, 0.3333, 0.523], ["C", 0.0, 0.6667, 0.523], ["C", 0.0, 0.1667, 0.523], ["Si", 0.1667, 0.5, 0.4821], ["Si", 0.3333, 0.8333, 0.4821], ["Si", 0.1667, 1.0, 0.4821], ["Si", 0.3333, 0.3333, 0.4821], ["Si", 0.5, 0.6667, 0.4821], ["Si", 0.5, 0.1667, 0.4821], ["Si", 0.6667, 0.5, 0.4821], ["Si", 0.8333, 0.8333, 0.4821], ["Si", 0.6667, 1.0, 0.4821], ["Si", 0.8333, 0.3333, 0.4821], ["Si", 0.0, 0.6667, 0.4821], ["Si", 0.0, 0.1667, 0.4821], ["C", 0.1667, 0.6667, 0.4686], ["C", 0.3333, 0.0, 0.4686], ["C", 0.1667, 0.1667, 0.4686], ["C", 0.3333, 0.5, 0.4686], ["C", 0.5, 0.8333, 0.4686], ["C", 0.5, 0.3333, 0.4686], ["C", 0.6667, 0.6667, 0.4686], ["C", 0.8333, 0.0, 0.4686], ["C", 0.6667, 0.1667, 0.4686], ["C", 0.8333, 0.5, 0.4686], ["C", 0.0, 0.8333, 0.4686], ["C", 0.0, 0.3333, 0.4686], ["Si", 0.1667, 0.6667, 0.4279], ["Si", 0.3333, 0.0, 0.4279], ["Si", 0.1667, 0.1667, 0.4279], ["Si", 0.3333, 0.5, 0.4279], ["Si", 0.5, 0.8333, 0.4279], ["Si", 0.5, 0.3333, 0.4279], ["Si", 0.6667, 0.6667, 0.4279], ["Si", 0.8333, 0.0, 0.4279], ["Si", 0.6667, 0.1667, 0.4279], ["Si", 0.8333, 0.5, 0.4279], ["Si", 0.0, 0.8333, 0.4279], ["Si", 0.0, 0.3333, 0.4279], ["C", 1.0, 0.5, 0.4144], ["C", 0.1667, 0.8333, 0.4144], ["C", 0.0, 0.0, 0.4144], ["C", 0.1667, 0.3333, 0.4144], ["C", 0.3333, 0.6667, 0.4144], ["C", 0.3333, 0.1667, 0.4144], ["C", 0.5, 0.5, 0.4144], ["C", 0.6667, 0.8333, 0.4144], ["C", 0.5, 1.0, 0.4144], ["C", 0.6667, 0.3333, 0.4144], ["C", 0.8333, 0.6667, 0.4144], ["C", 0.8333, 0.1667, 0.4144], ["Si", 1.0, 0.5, 0.3736], ["Si", 0.1667, 0.8333, 0.3736], ["Si", 0.0, 0.0, 0.3736], ["Si", 0.1667, 0.3333, 0.3736], ["Si", 0.3333, 0.6667, 0.3736], ["Si", 0.3333, 0.1667, 0.3736], ["Si", 0.5, 0.5, 0.3736], ["Si", 0.6667, 0.8333, 0.3736], ["Si", 0.5, 1.0, 0.3736], ["Si", 0.6667, 0.3333, 0.3736], ["Si", 0.8333, 0.6667, 0.3736], ["Si", 0.8333, 0.1667, 0.3736], ["C", 0.1667, 0.6667, 0.36], ["C", 0.3333, 0.0, 0.36], ["C", 0.1667, 0.1667, 0.36], ["C", 0.3333, 0.5, 0.36], ["C", 0.5, 0.8333, 0.36], ["C", 0.5, 0.3333, 0.36], ["C", 0.6667, 0.6667, 0.36], ["C", 0.8333, 0.0, 0.36], ["C", 0.6667, 0.1667, 0.36], ["C", 0.8333, 0.5, 0.36], ["C", 0.0, 0.8333, 0.36], ["C", 0.0, 0.3333, 0.36], ["H", 0.1667, 0.6667, 0.3369], ["H", 0.3333, 0.0, 0.3369], ["H", 0.1667, 0.1667, 0.3369], ["H", 0.3333, 0.5, 0.3369], ["H", 0.5, 0.8333, 0.3369], ["H", 0.5, 0.3333, 0.3369], ["H", 0.6667, 0.6667, 0.3369], ["H", 0.8333, 0.0, 0.3369], ["H", 0.6667, 0.1667, 0.3369], ["H", 0.8333, 0.5, 0.3369], ["H", 0.0, 0.8333, 0.3369], ["H", 0.0, 0.3333, 0.3369], ["Si", 0.9975, 0.5034, 0.9998], ["Si", 0.1648, 0.8363, 0.0014], ["Si", 0.9958, 0.001, 0.9991], ["Si", 0.1635, 0.3375, 0.9992], ["Si", 0.3316, 0.6676, 0.0002], ["Si", 0.329, 0.1666, 0.0003], ["Si", 0.4962, 0.4996, 0.9997], ["Si", 0.6658, 0.8369, 0.0004], ["Si", 0.4922, 0.9969, 0.0002], ["Si", 0.6613, 0.3335, 0.9985], ["Si", 0.8305, 0.6681, 0.9981], ["Si", 0.8324, 0.1697, 0.0002], ["C", 0.1647, 0.668, 0.0134], ["C", 0.3307, 0.002, 0.0144], ["C", 0.1632, 0.169, 0.0125], ["C", 0.3309, 0.5007, 0.0136], ["C", 0.4975, 0.8339, 0.0137], ["C", 0.4969, 0.3335, 0.0132], ["C", 0.664, 0.6676, 0.0125], ["C", 0.8318, 0.0031, 0.0138], ["C", 0.6629, 0.1665, 0.0123], ["C", 0.8292, 0.4999, 0.0125], ["C", 0.9967, 0.8348, 0.0133], ["C", 0.9975, 0.3363, 0.0133], ["Si", 0.1662, 0.6666, 0.0543], ["Si", 0.333, 0.0005, 0.0547], ["Si", 0.166, 0.1671, 0.0538], ["Si", 0.333, 0.5, 0.0542], ["Si", 0.4996, 0.8333, 0.0543], ["Si", 0.4997, 0.3335, 0.0541], ["Si", 0.6664, 0.6667, 0.0537], ["Si", 0.8333, 0.0006, 0.0543], ["Si", 0.6661, 0.1668, 0.0538], ["Si", 0.8325, 0.4999, 0.0537], ["Si", 0.9991, 0.8336, 0.054], ["Si", 0.9996, 0.3339, 0.0542], ["C", 0.1667, 0.5, 0.0677], ["C", 0.3333, 0.8333, 0.0677], ["C", 0.1667, 1.0, 0.0677], ["C", 0.3333, 0.3333, 0.0677], ["C", 0.5, 0.6667, 0.0677], ["C", 0.5, 0.1667, 0.0677], ["C", 0.6667, 0.5, 0.0677], ["C", 0.8333, 0.8333, 0.0677], ["C", 0.6667, 1.0, 0.0677], ["C", 0.8333, 0.3333, 0.0677], ["C", 0.0, 0.6667, 0.0677], ["C", 0.0, 0.1667, 0.0677], ["Si", 0.1667, 0.5, 0.1085], ["Si", 0.3333, 0.8333, 0.1085], ["Si", 0.1667, 1.0, 0.1085], ["Si", 0.3333, 0.3333, 0.1085], ["Si", 0.5, 0.6667, 0.1085], ["Si", 0.5, 0.1667, 0.1085], ["Si", 0.6667, 0.5, 0.1085], ["Si", 0.8333, 0.8333, 0.1085], ["Si", 0.6667, 1.0, 0.1085], ["Si", 0.8333, 0.3333, 0.1085], ["Si", 0.0, 0.6667, 0.1085], ["Si", 0.0, 0.1667, 0.1085], ["C", 0.1667, 0.6667, 0.1221], ["C", 0.3333, 0.0, 0.1221], ["C", 0.1667, 0.1667, 0.1221], ["C", 0.3333, 0.5, 0.1221], ["C", 0.5, 0.8333, 0.1221], ["C", 0.5, 0.3333, 0.1221], ["C", 0.6667, 0.6667, 0.1221], ["C", 0.8333, 0.0, 0.1221], ["C", 0.6667, 0.1667, 0.1221], ["C", 0.8333, 0.5, 0.1221], ["C", 0.0, 0.8333, 0.1221], ["C", 0.0, 0.3333, 0.1221], ["Si", 0.1667, 0.6667, 0.1628], ["Si", 0.3333, 0.0, 0.1628], ["Si", 0.1667, 0.1667, 0.1628], ["Si", 0.3333, 0.5, 0.1628], ["Si", 0.5, 0.8333, 0.1628], ["Si", 0.5, 0.3333, 0.1628], ["Si", 0.6667, 0.6667, 0.1628], ["Si", 0.8333, 0.0, 0.1628], ["Si", 0.6667, 0.1667, 0.1628], ["Si", 0.8333, 0.5, 0.1628], ["Si", 0.0, 0.8333, 0.1628], ["Si", 0.0, 0.3333, 0.1628], ["C", 1.0, 0.5, 0.1763], ["C", 0.1667, 0.8333, 0.1763], ["C", 0.0, 0.0, 0.1763], ["C", 0.1667, 0.3333, 0.1763], ["C", 0.3333, 0.6667, 0.1763], ["C", 0.3333, 0.1667, 0.1763], ["C", 0.5, 0.5, 0.1763], ["C", 0.6667, 0.8333, 0.1763], ["C", 0.5, 1.0, 0.1763], ["C", 0.6667, 0.3333, 0.1763], ["C", 0.8333, 0.6667, 0.1763], ["C", 0.8333, 0.1667, 0.1763], ["Si", 1.0, 0.5, 0.2171], ["Si", 0.1667, 0.8333, 0.2171], ["Si", 0.0, 0.0, 0.2171], ["Si", 0.1667, 0.3333, 0.2171], ["Si", 0.3333, 0.6667, 0.2171], ["Si", 0.3333, 0.1667, 0.2171], ["Si", 0.5, 0.5, 0.2171], ["Si", 0.6667, 0.8333, 0.2171], ["Si", 0.5, 1.0, 0.2171], ["Si", 0.6667, 0.3333, 0.2171], ["Si", 0.8333, 0.6667, 0.2171], ["Si", 0.8333, 0.1667, 0.2171], ["C", 0.1667, 0.6667, 0.2307], ["C", 0.3333, 0.0, 0.2307], ["C", 0.1667, 0.1667, 0.2307], ["C", 0.3333, 0.5, 0.2307], ["C", 0.5, 0.8333, 0.2307], ["C", 0.5, 0.3333, 0.2307], ["C", 0.6667, 0.6667, 0.2307], ["C", 0.8333, 0.0, 0.2307], ["C", 0.6667, 0.1667, 0.2307], ["C", 0.8333, 0.5, 0.2307], ["C", 0.0, 0.8333, 0.2307], ["C", 0.0, 0.3333, 0.2307], ["H", 0.1667, 0.6667, 0.2537], ["H", 0.3333, 0.0, 0.2537], ["H", 0.1667, 0.1667, 0.2537], ["H", 0.3333, 0.5, 0.2537], ["H", 0.5, 0.8333, 0.2537], ["H", 0.5, 0.3333, 0.2537], ["H", 0.6667, 0.6667, 0.2537], ["H", 0.8333, 0.0, 0.2537], ["H", 0.6667, 0.1667, 0.2537], ["H", 0.8333, 0.5, 0.2537], ["H", 0.0, 0.8333, 0.2537], ["H", 0.0, 0.3333, 0.2537], ["Hf", 0.9827, 0.3549, 0.9346], ["Zn", 0.1694, 0.6726, 0.646], ["O", 0.6845, 0.5377, 0.8857], ["Zn", 0.6534, 0.2059, 0.6969], ["O", 0.8417, 0.3374, 0.6794], ["O", 0.3237, 0.0395, 0.8242], ["O", 0.9015, 0.9958, 0.7371], ["O", 0.6684, 0.0196, 0.6899], ["Zn", 0.8403, 0.8305, 0.6447], ["Zn", 0.0884, 0.4669, 0.8398], ["O", 0.5428, 0.6708, 0.6882], ["O", 0.182, 0.0338, 0.6746], ["O", 0.877, 0.7931, 0.7956], ["O", 0.7505, 0.6926, 0.7295], ["O", 0.4407, 0.8194, 0.8021], ["O", 0.6756, 0.8447, 0.6276], ["Hf", 0.343, 0.5135, 0.9367], ["O", 0.8373, 0.1684, 0.6264], ["O", 0.2093, 0.1486, 0.736], ["O", 0.1169, 0.6979, 0.7984], ["Hf", 0.7749, 0.4293, 0.8725], ["O", 0.7841, 0.9854, 0.8233], ["O", 0.6187, 0.2358, 0.8589], ["Zn", 0.7139, 0.3698, 0.7639], ["Zn", 0.5608, 0.072, 0.8873], ["O", 0.4929, 0.9249, 0.8607], ["O", 0.1694, 0.0705, 0.9084], ["O", 0.8333, 0.6683, 0.9635], ["O", 0.973, 0.1759, 0.9141], ["O", 0.1633, 0.447, 0.9112], ["Zn", 0.3994, 0.2428, 0.7534], ["O", 0.5287, 0.243, 0.7814], ["Zn", 0.218, 0.3201, 0.8175], ["O", 0.3265, 0.1686, 0.6265], ["Zn", 0.6799, 0.0237, 0.6476], ["Hf", 0.1514, 0.1829, 0.6524], ["O", 0.6449, 0.3217, 0.9629], ["O", 0.0573, 0.2052, 0.6882], ["O", 0.643, 0.345, 0.726], ["O", 0.6743, 0.4968, 0.6733], ["O", 0.3419, 0.3589, 0.6739], ["Hf", 0.6986, 0.8662, 0.7077], ["O", 0.9695, 0.8017, 0.8466], ["O", 0.17, 0.8429, 0.9662], ["O", 0.9612, 0.5313, 0.8489], ["O", 0.16, 0.3568, 0.964], ["Zn", 0.5097, 0.3379, 0.6503], ["O", 0.8395, 0.1785, 0.9638], ["Hf", 0.8419, 0.4974, 0.6539], ["O", 0.0901, 0.3465, 0.7409], ["Zn", 0.6349, 0.1562, 0.9435], ["O", 0.0509, 0.0688, 0.8618], ["O", 0.1808, 0.3444, 0.6257], ["O", 0.4924, 0.1749, 0.6746], ["O", 0.3242, 0.1574, 0.9647], ["Zn", 0.6374, 0.6872, 0.8948], ["O", 0.15, 0.4462, 0.8006], ["O", 0.2599, 0.6912, 0.7459], ["Hf", 0.1563, 0.7181, 0.71], ["Zn", 0.2582, 0.3343, 0.7157], ["Hf", 0.0137, 0.8904, 0.8866], ["O", 0.0, 0.5092, 0.9637], ["O", 0.5809, 0.6966, 0.8535], ["Zn", 0.5049, 0.8411, 0.9417], ["O", 0.6765, 0.3519, 0.6253], ["O", 0.3322, 0.6592, 0.627], ["O", 0.0084, 0.0145, 0.6258], ["O", 0.1646, 0.359, 0.8558], ["O", 0.4867, 0.688, 0.9159], ["O", 0.2047, 0.5252, 0.6821], ["O", 0.4985, 0.0046, 0.6268], ["O", 0.4044, 0.3495, 0.8294], ["O", 0.6628, 0.02, 0.9189], ["Hf", 0.6118, 0.5135, 0.7128], ["O", 0.4741, 0.9852, 0.9647], ["Hf", 0.0509, 0.9844, 0.7106], ["Zn", 0.9961, 0.6829, 0.945], ["O", 0.3583, 0.3605, 0.9122], ["Hf", 0.9141, 0.6363, 0.8147], ["Hf", 0.1607, 0.2546, 0.8913], ["O", 0.6228, 0.8402, 0.7482], ["Zn", 0.4844, 0.3238, 0.9394], ["O", 0.9995, 0.5093, 0.6248], ["Hf", 0.3891, 0.5571, 0.6589], ["Hf", 0.2688, 0.999, 0.9346], ["Zn", 0.4422, 0.7781, 0.7627], ["Hf", 0.0897, 0.5307, 0.7691], ["O", 0.9815, 0.0024, 0.964], ["O", 0.09, 0.1367, 0.7978], ["O", 0.6731, 0.8557, 0.9651], ["Zn", 0.2877, 0.8623, 0.8115], ["O", 0.8323, 0.8565, 0.9055], ["O", 0.0914, 0.8412, 0.7264], ["O", 0.8702, 0.8901, 0.6836], ["O", 0.4339, 0.4306, 0.7373], ["O", 0.1881, 0.8467, 0.6255], ["Zn", 0.5684, 0.5227, 0.8446], ["Hf", 0.5782, 0.8578, 0.8343], ["Hf", 0.4917, 0.2276, 0.8241], ["O", 0.0044, 0.519, 0.7269], ["O", 0.311, 0.8371, 0.6804], ["Hf", 0.0212, 0.3757, 0.7003], ["O", 0.7108, 0.4801, 0.8278], ["O", 0.4814, 0.4848, 0.9643], ["Zn", 0.05, 0.1677, 0.7596], ["O", 0.8437, 0.6677, 0.6263], ["O", 0.3401, 0.6684, 0.9648], ["O", 0.4617, 0.1242, 0.9164], ["O", 0.492, 0.5042, 0.6268], ["O", 0.8855, 0.4819, 0.7825], ["Hf", 0.831, 0.9927, 0.9361], ["Zn", 0.7872, 0.8166, 0.7628], ["Hf", 0.96, 0.9746, 0.8233], ["O", 0.1054, 0.8046, 0.912], ["O", 0.0187, 0.6439, 0.6752], ["O", 0.8489, 0.3767, 0.9079], ["Hf", 0.3418, 0.0008, 0.6557]]}, "structure_after_r2scan": {"lattice_angstrom": [[9.228, 5.328, 0.0], [-9.228, 5.328, 0.0], [0.0, 0.0, 46.393]], "sites_fractional": [["Si", 0.0007, 0.4989, 0.5896], ["Si", 0.1701, 0.8351, 0.5904], ["Si", 0.0015, 0.0022, 0.5901], ["Si", 0.1695, 0.3366, 0.5906], ["Si", 0.3353, 0.6657, 0.5911], ["Si", 0.3338, 0.1671, 0.5904], ["Si", 0.501, 0.5014, 0.5913], ["Si", 0.6697, 0.8349, 0.5919], ["Si", 0.5018, 0.001, 0.5911], ["Si", 0.6695, 0.3337, 0.5902], ["Si", 0.8363, 0.665, 0.5908], ["Si", 0.8354, 0.1669, 0.592], ["C", 0.1692, 0.6674, 0.5774], ["C", 0.3357, 0.0019, 0.5772], ["C", 0.1684, 0.1686, 0.5772], ["C", 0.3357, 0.5015, 0.5771], ["C", 0.5017, 0.8335, 0.5783], ["C", 0.5011, 0.3342, 0.5778], ["C", 0.669, 0.6673, 0.5782], ["C", 0.8344, 0.0001, 0.5773], ["C", 0.6681, 0.1665, 0.5775], ["C", 0.8349, 0.5, 0.5765], ["C", 0.0021, 0.8342, 0.5777], ["C", 0.0018, 0.3331, 0.5774], ["Si", 0.1673, 0.6667, 0.5365], ["Si", 0.334, 0.0005, 0.5365], ["Si", 0.1668, 0.167, 0.5364], ["Si", 0.3337, 0.5003, 0.5364], ["Si", 0.5004, 0.8333, 0.5369], ["Si", 0.5, 0.3334, 0.5367], ["Si", 0.667, 0.6669, 0.5369], ["Si", 0.8332, 0.9998, 0.5367], ["Si", 0.6669, 0.1664, 0.5367], ["Si", 0.8334, 0.4999, 0.5362], ["Si", 0.0001, 0.8333, 0.5366], ["Si", 0.0, 0.3328, 0.5366], ["C", 0.1667, 0.5, 0.523], ["C", 0.3333, 0.8333, 0.523], ["C", 0.1667, 1.0, 0.523], ["C", 0.3333, 0.3333, 0.523], ["C", 0.5, 0.6667, 0.523], ["C", 0.5, 0.1667, 0.523], ["C", 0.6667, 0.5, 0.523], ["C", 0.8333, 0.8333, 0.523], ["C", 0.6667, 1.0, 0.523], ["C", 0.8333, 0.3333, 0.523], ["C", 0.0, 0.6667, 0.523], ["C", 0.0, 0.1667, 0.523], ["Si", 0.1667, 0.5, 0.4821], ["Si", 0.3333, 0.8333, 0.4821], ["Si", 0.1667, 1.0, 0.4821], ["Si", 0.3333, 0.3333, 0.4821], ["Si", 0.5, 0.6667, 0.4821], ["Si", 0.5, 0.1667, 0.4821], ["Si", 0.6667, 0.5, 0.4821], ["Si", 0.8333, 0.8333, 0.4821], ["Si", 0.6667, 1.0, 0.4821], ["Si", 0.8333, 0.3333, 0.4821], ["Si", 0.0, 0.6667, 0.4821], ["Si", 0.0, 0.1667, 0.4821], ["C", 0.1667, 0.6667, 0.4686], ["C", 0.3333, 0.0, 0.4686], ["C", 0.1667, 0.1667, 0.4686], ["C", 0.3333, 0.5, 0.4686], ["C", 0.5, 0.8333, 0.4686], ["C", 0.5, 0.3333, 0.4686], ["C", 0.6667, 0.6667, 0.4686], ["C", 0.8333, 0.0, 0.4686], ["C", 0.6667, 0.1667, 0.4686], ["C", 0.8333, 0.5, 0.4686], ["C", 0.0, 0.8333, 0.4686], ["C", 0.0, 0.3333, 0.4686], ["Si", 0.1667, 0.6667, 0.4279], ["Si", 0.3333, 0.0, 0.4279], ["Si", 0.1667, 0.1667, 0.4279], ["Si", 0.3333, 0.5, 0.4279], ["Si", 0.5, 0.8333, 0.4279], ["Si", 0.5, 0.3333, 0.4279], ["Si", 0.6667, 0.6667, 0.4279], ["Si", 0.8333, 0.0, 0.4279], ["Si", 0.6667, 0.1667, 0.4279], ["Si", 0.8333, 0.5, 0.4279], ["Si", 0.0, 0.8333, 0.4279], ["Si", 0.0, 0.3333, 0.4279], ["C", 1.0, 0.5, 0.4144], ["C", 0.1667, 0.8333, 0.4144], ["C", 0.0, 0.0, 0.4144], ["C", 0.1667, 0.3333, 0.4144], ["C", 0.3333, 0.6667, 0.4144], ["C", 0.3333, 0.1667, 0.4144], ["C", 0.5, 0.5, 0.4144], ["C", 0.6667, 0.8333, 0.4144], ["C", 0.5, 1.0, 0.4144], ["C", 0.6667, 0.3333, 0.4144], ["C", 0.8333, 0.6667, 0.4144], ["C", 0.8333, 0.1667, 0.4144], ["Si", 1.0, 0.5, 0.3736], ["Si", 0.1667, 0.8333, 0.3736], ["Si", 0.0, 0.0, 0.3736], ["Si", 0.1667, 0.3333, 0.3736], ["Si", 0.3333, 0.6667, 0.3736], ["Si", 0.3333, 0.1667, 0.3736], ["Si", 0.5, 0.5, 0.3736], ["Si", 0.6667, 0.8333, 0.3736], ["Si", 0.5, 1.0, 0.3736], ["Si", 0.6667, 0.3333, 0.3736], ["Si", 0.8333, 0.6667, 0.3736], ["Si", 0.8333, 0.1667, 0.3736], ["C", 0.1667, 0.6667, 0.36], ["C", 0.3333, 0.0, 0.36], ["C", 0.1667, 0.1667, 0.36], ["C", 0.3333, 0.5, 0.36], ["C", 0.5, 0.8333, 0.36], ["C", 0.5, 0.3333, 0.36], ["C", 0.6667, 0.6667, 0.36], ["C", 0.8333, 0.0, 0.36], ["C", 0.6667, 0.1667, 0.36], ["C", 0.8333, 0.5, 0.36], ["C", 0.0, 0.8333, 0.36], ["C", 0.0, 0.3333, 0.36], ["H", 0.1667, 0.6667, 0.3369], ["H", 0.3333, 0.0, 0.3369], ["H", 0.1667, 0.1667, 0.3369], ["H", 0.3333, 0.5, 0.3369], ["H", 0.5, 0.8333, 0.3369], ["H", 0.5, 0.3333, 0.3369], ["H", 0.6667, 0.6667, 0.3369], ["H", 0.8333, 0.0, 0.3369], ["H", 0.6667, 0.1667, 0.3369], ["H", 0.8333, 0.5, 0.3369], ["H", 0.0, 0.8333, 0.3369], ["H", 0.0, 0.3333, 0.3369], ["Si", 0.9976, 0.4997, 0.9997], ["Si", 0.1655, 0.8337, 0.0017], ["Si", 0.9966, 0.9981, 0.9995], ["Si", 0.1643, 0.3347, 0.9996], ["Si", 0.3322, 0.6648, 0.0], ["Si", 0.3297, 0.1637, 0.0002], ["Si", 0.4966, 0.4965, 0.9999], ["Si", 0.6663, 0.8337, 0.0007], ["Si", 0.4927, 0.9941, 0.0], ["Si", 0.6618, 0.3303, 0.9985], ["Si", 0.8314, 0.6653, 0.9982], ["Si", 0.8326, 0.1657, 0.0002], ["C", 0.1652, 0.6652, 0.0133], ["C", 0.3316, 0.9998, 0.0144], ["C", 0.1642, 0.1666, 0.0126], ["C", 0.3315, 0.4986, 0.0137], ["C", 0.4979, 0.8315, 0.0136], ["C", 0.4975, 0.3308, 0.0132], ["C", 0.6645, 0.6649, 0.0126], ["C", 0.8323, 0.0002, 0.014], ["C", 0.6634, 0.1637, 0.0122], ["C", 0.8297, 0.4972, 0.0125], ["C", 0.9973, 0.8322, 0.0135], ["C", 0.9976, 0.3332, 0.0133], ["Si", 0.1662, 0.666, 0.0542], ["Si", 0.3332, 0.0002, 0.0546], ["Si", 0.1662, 0.1667, 0.0538], ["Si", 0.3331, 0.4997, 0.0542], ["Si", 0.4995, 0.8329, 0.0543], ["Si", 0.4997, 0.3328, 0.054], ["Si", 0.6664, 0.6662, 0.0537], ["Si", 0.8333, 0.0002, 0.0544], ["Si", 0.666, 0.1661, 0.0537], ["Si", 0.8325, 0.4993, 0.0536], ["Si", 0.9991, 0.833, 0.054], ["Si", 0.9995, 0.3333, 0.0541], ["C", 0.1667, 0.5, 0.0677], ["C", 0.3333, 0.8333, 0.0677], ["C", 0.1667, 1.0, 0.0677], ["C", 0.3333, 0.3333, 0.0677], ["C", 0.5, 0.6667, 0.0677], ["C", 0.5, 0.1667, 0.0677], ["C", 0.6667, 0.5, 0.0677], ["C", 0.8333, 0.8333, 0.0677], ["C", 0.6667, 1.0, 0.0677], ["C", 0.8333, 0.3333, 0.0677], ["C", 0.0, 0.6667, 0.0677], ["C", 0.0, 0.1667, 0.0677], ["Si", 0.1667, 0.5, 0.1085], ["Si", 0.3333, 0.8333, 0.1085], ["Si", 0.1667, 1.0, 0.1085], ["Si", 0.3333, 0.3333, 0.1085], ["Si", 0.5, 0.6667, 0.1085], ["Si", 0.5, 0.1667, 0.1085], ["Si", 0.6667, 0.5, 0.1085], ["Si", 0.8333, 0.8333, 0.1085], ["Si", 0.6667, 1.0, 0.1085], ["Si", 0.8333, 0.3333, 0.1085], ["Si", 0.0, 0.6667, 0.1085], ["Si", 0.0, 0.1667, 0.1085], ["C", 0.1667, 0.6667, 0.1221], ["C", 0.3333, 0.0, 0.1221], ["C", 0.1667, 0.1667, 0.1221], ["C", 0.3333, 0.5, 0.1221], ["C", 0.5, 0.8333, 0.1221], ["C", 0.5, 0.3333, 0.1221], ["C", 0.6667, 0.6667, 0.1221], ["C", 0.8333, 0.0, 0.1221], ["C", 0.6667, 0.1667, 0.1221], ["C", 0.8333, 0.5, 0.1221], ["C", 0.0, 0.8333, 0.1221], ["C", 0.0, 0.3333, 0.1221], ["Si", 0.1667, 0.6667, 0.1628], ["Si", 0.3333, 0.0, 0.1628], ["Si", 0.1667, 0.1667, 0.1628], ["Si", 0.3333, 0.5, 0.1628], ["Si", 0.5, 0.8333, 0.1628], ["Si", 0.5, 0.3333, 0.1628], ["Si", 0.6667, 0.6667, 0.1628], ["Si", 0.8333, 0.0, 0.1628], ["Si", 0.6667, 0.1667, 0.1628], ["Si", 0.8333, 0.5, 0.1628], ["Si", 0.0, 0.8333, 0.1628], ["Si", 0.0, 0.3333, 0.1628], ["C", 1.0, 0.5, 0.1763], ["C", 0.1667, 0.8333, 0.1763], ["C", 0.0, 0.0, 0.1763], ["C", 0.1667, 0.3333, 0.1763], ["C", 0.3333, 0.6667, 0.1763], ["C", 0.3333, 0.1667, 0.1763], ["C", 0.5, 0.5, 0.1763], ["C", 0.6667, 0.8333, 0.1763], ["C", 0.5, 1.0, 0.1763], ["C", 0.6667, 0.3333, 0.1763], ["C", 0.8333, 0.6667, 0.1763], ["C", 0.8333, 0.1667, 0.1763], ["Si", 1.0, 0.5, 0.2171], ["Si", 0.1667, 0.8333, 0.2171], ["Si", 0.0, 0.0, 0.2171], ["Si", 0.1667, 0.3333, 0.2171], ["Si", 0.3333, 0.6667, 0.2171], ["Si", 0.3333, 0.1667, 0.2171], ["Si", 0.5, 0.5, 0.2171], ["Si", 0.6667, 0.8333, 0.2171], ["Si", 0.5, 1.0, 0.2171], ["Si", 0.6667, 0.3333, 0.2171], ["Si", 0.8333, 0.6667, 0.2171], ["Si", 0.8333, 0.1667, 0.2171], ["C", 0.1667, 0.6667, 0.2307], ["C", 0.3333, 0.0, 0.2307], ["C", 0.1667, 0.1667, 0.2307], ["C", 0.3333, 0.5, 0.2307], ["C", 0.5, 0.8333, 0.2307], ["C", 0.5, 0.3333, 0.2307], ["C", 0.6667, 0.6667, 0.2307], ["C", 0.8333, 0.0, 0.2307], ["C", 0.6667, 0.1667, 0.2307], ["C", 0.8333, 0.5, 0.2307], ["C", 0.0, 0.8333, 0.2307], ["C", 0.0, 0.3333, 0.2307], ["H", 0.1667, 0.6667, 0.2537], ["H", 0.3333, 0.0, 0.2537], ["H", 0.1667, 0.1667, 0.2537], ["H", 0.3333, 0.5, 0.2537], ["H", 0.5, 0.8333, 0.2537], ["H", 0.5, 0.3333, 0.2537], ["H", 0.6667, 0.6667, 0.2537], ["H", 0.8333, 0.0, 0.2537], ["H", 0.6667, 0.1667, 0.2537], ["H", 0.8333, 0.5, 0.2537], ["H", 0.0, 0.8333, 0.2537], ["H", 0.0, 0.3333, 0.2537], ["Hf", 0.9864, 0.3435, 0.9354], ["Zn", 0.1669, 0.666, 0.6458], ["O", 0.6771, 0.5056, 0.8876], ["Zn", 0.6502, 0.1917, 0.6964], ["O", 0.8392, 0.328, 0.6797], ["O", 0.3357, 0.0144, 0.8237], ["O", 0.9037, 0.9768, 0.7371], ["O", 0.6703, 0.008, 0.69], ["Zn", 0.8404, 0.8247, 0.6445], ["Zn", 0.0897, 0.4485, 0.8391], ["O", 0.5418, 0.6589, 0.6887], ["O", 0.1807, 0.0232, 0.6743], ["O", 0.8756, 0.7692, 0.7961], ["O", 0.747, 0.6726, 0.7298], ["O", 0.4376, 0.7783, 0.8032], ["O", 0.6755, 0.8389, 0.6277], ["Hf", 0.3445, 0.5065, 0.9367], ["O", 0.8357, 0.1643, 0.6266], ["O", 0.2125, 0.1337, 0.7355], ["O", 0.1164, 0.67, 0.8006], ["Hf", 0.7718, 0.4015, 0.8734], ["O", 0.7811, 0.9588, 0.8255], ["O", 0.6238, 0.2093, 0.858], ["Zn", 0.7157, 0.3573, 0.7625], ["Zn", 0.5595, 0.0468, 0.8871], ["O", 0.4875, 0.8936, 0.8614], ["O", 0.1752, 0.0592, 0.9085], ["O", 0.8354, 0.665, 0.9635], ["O", 0.9776, 0.1634, 0.9149], ["O", 0.1644, 0.4354, 0.9111], ["Zn", 0.4106, 0.232, 0.7507], ["O", 0.5316, 0.2299, 0.781], ["Zn", 0.2166, 0.2945, 0.8184], ["O", 0.327, 0.1639, 0.6267], ["Zn", 0.6795, 0.0157, 0.6473], ["Hf", 0.1535, 0.1755, 0.6521], ["O", 0.6459, 0.3157, 0.9628], ["O", 0.0605, 0.1965, 0.6883], ["O", 0.6266, 0.3244, 0.726], ["O", 0.6736, 0.4863, 0.6735], ["O", 0.3445, 0.3526, 0.6741], ["Hf", 0.7011, 0.8547, 0.7081], ["O", 0.9719, 0.7812, 0.8475], ["O", 0.1712, 0.8391, 0.9665], ["O", 0.958, 0.506, 0.85], ["O", 0.1612, 0.3524, 0.9643], ["Zn", 0.5102, 0.3303, 0.6499], ["O", 0.84, 0.1706, 0.9638], ["Hf", 0.8414, 0.4894, 0.6538], ["O", 0.0798, 0.3247, 0.7412], ["Zn", 0.6429, 0.1532, 0.9425], ["O", 0.0533, 0.0513, 0.8619], ["O", 0.1811, 0.3396, 0.6262], ["O", 0.49, 0.1651, 0.6745], ["O", 0.3268, 0.1524, 0.9645], ["Zn", 0.6441, 0.6669, 0.8967], ["O", 0.1471, 0.4191, 0.8002], ["O", 0.2598, 0.6728, 0.7465], ["Hf", 0.1593, 0.7011, 0.7099], ["Zn", 0.2532, 0.3184, 0.7159], ["Hf", 0.0208, 0.8768, 0.8871], ["O", 0.9998, 0.5013, 0.9636], ["O", 0.5845, 0.6695, 0.8553], ["Zn", 0.5077, 0.8335, 0.942], ["O", 0.6765, 0.3456, 0.6253], ["O", 0.3306, 0.6538, 0.6273], ["O", 0.0074, 0.0092, 0.626], ["O", 0.1678, 0.3437, 0.856], ["O", 0.4947, 0.6787, 0.9165], ["O", 0.2024, 0.5148, 0.6832], ["O", 0.4977, 0.999, 0.6269], ["O", 0.3993, 0.3165, 0.8321], ["O", 0.6658, 0.007, 0.919], ["Hf", 0.6021, 0.5006, 0.7122], ["O", 0.4752, 0.9815, 0.9643], ["Hf", 0.0552, 0.9676, 0.7106], ["Zn", 0.9994, 0.6783, 0.9456], ["O", 0.3599, 0.3503, 0.9128], ["Hf", 0.9119, 0.6129, 0.8159], ["Hf", 0.1632, 0.2406, 0.8919], ["O", 0.627, 0.8273, 0.7487], ["Zn", 0.4907, 0.3215, 0.9397], ["O", 0.9984, 0.503, 0.6249], ["Hf", 0.3866, 0.5486, 0.6587], ["Hf", 0.2789, 0.9933, 0.9352], ["Zn", 0.4433, 0.7501, 0.763], ["Hf", 0.089, 0.5093, 0.7693], ["O", 0.9831, 0.9971, 0.9645], ["O", 0.0862, 0.1123, 0.7983], ["O", 0.6748, 0.8501, 0.9655], ["Zn", 0.2921, 0.8315, 0.8135], ["O", 0.8393, 0.8396, 0.9065], ["O", 0.098, 0.8268, 0.7266], ["O", 0.8709, 0.8759, 0.6841], ["O", 0.4278, 0.4205, 0.7377], ["O", 0.1862, 0.8411, 0.6257], ["Zn", 0.5605, 0.4882, 0.8484], ["Hf", 0.5752, 0.8257, 0.8357], ["Hf", 0.4966, 0.2061, 0.8236], ["O", 0.0036, 0.5042, 0.7273], ["O", 0.3124, 0.827, 0.6804], ["Hf", 0.0169, 0.3603, 0.7003], ["O", 0.709, 0.4583, 0.8289], ["O", 0.4817, 0.4797, 0.9646], ["Zn", 0.0513, 0.1492, 0.76], ["O", 0.8433, 0.6614, 0.6265], ["O", 0.3417, 0.6628, 0.9646], ["O", 0.469, 0.1141, 0.9156], ["O", 0.4916, 0.4999, 0.6269], ["O", 0.8843, 0.461, 0.7826], ["Hf", 0.833, 0.9787, 0.9361], ["Zn", 0.7907, 0.7974, 0.763], ["Hf", 0.9581, 0.9508, 0.8239], ["O", 0.1152, 0.795, 0.9125], ["O", 0.0178, 0.6347, 0.6757], ["O", 0.8402, 0.3492, 0.9092], ["Hf", 0.3404, 0.9902, 0.6557]]}, "definitions": "The barrier for holes is the channel's valence edge less the insulator's, and that for electrons is the insulator's conduction edge less the channel's. By our own rule, the glass's valence edge passes over one filled level for every 20 anions, which in oxides usually puts it 0.2 to 0.7 eV under the highest, and with nitrogen can put it further. Its conduction edge passes over up to as many empty levels that are spread over fewer than ten atoms.", "run_times": ["r²SCAN and HSE06 on the channel's crystal (8 atoms): 8 s on 16 vCPUs (Intel Xeon).", "melt, quench and vibrations of the glass with PET-MAD, 6 runs (115 atoms): 2,592 to 3,859 s each on 4 vCPUs (AMD EPYC).", "r²SCAN relaxation of the glass in the DFT code, 6 runs (115 atoms): 152 to 586 s each on 16 vCPUs (AMD EPYC, Intel Xeon).", "levels of the glass in the DFT code, once with HSE06 and twice with dielectric-dependent PBE0, 6 runs (115 atoms): 566 to 1,072 s each on 16 vCPUs (AMD EPYC, Intel Xeon).", "melt and quench of the insulator on the channel with PET-MAD, 10 runs (285 atoms): 854 to 1,776 s each on 16 vCPUs (AMD EPYC, Intel Xeon).", "r²SCAN relaxation of the stack in the DFT code, 10 runs (381 atoms): 291 to 664 s each on 16 vCPUs (Intel Xeon)."]}